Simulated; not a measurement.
{"formula": "TaSe3", "space_group": "P2_1/m", "property": "surface energy and work function", "of": {"face": "(1 0 -1)", "termination": "Se, with Se at 0.43 Å and Se at 1.14 Å beneath it as cut"}, "method": {"name": "r²SCAN+rVV10 on a slab", "program": "dft", "known_error": "In our r²SCAN tests, work functions were 0.2 eV too low on average and up to 0.7 (37 faces of 16 crystals), and five elements' mean surface energies within 21% of measurement; compounds' are untested."}, "notes": ["The surface stress is rough: in our test on one face of a metal, it went from 0.8 to 1.9 N/m with the mesh and the thickness.", "Layers, chains or molecules can stay where the learned potential left them, with forces under the limit, so the outer atoms' moves are unsure.", "The cut breaks no bond between nearest neighbours.", "The slab is bare and stoichiometric. A learned potential (PET-OMat) chose its cut and starting positions, from which r²SCAN+rVV10 relaxed it. A reconstruction may have been missed, and no other thickness was tried.", "The values leave out spin–orbit coupling."], "caution": "The crystal's structure or ground state is in some doubt; see the notes after the results.", "structure": {"cell": {"a": 9.895, "b": 3.51, "c": 10.503, "beta": 106.57}, "sites": [["Ta", "2e", 0.048, 0.25, 0.3288], ["Ta", "2e", 0.3746, 0.25, 0.8072], ["Se", "2e", 0.119, 0.25, 0.601], ["Se", "2e", 0.4253, 0.25, 0.0852], ["Se", "2e", 0.5795, 0.25, 0.3632], ["Se", "2e", 0.7425, 0.25, 0.6132], ["Se", "2e", 0.798, 0.25, 0.1319], ["Se", "2e", 0.9218, 0.25, 0.8447]], "relaxed_in": "r²SCAN+rVV10", "starting_structure": "a calculated one from the Materials Project", "slab": {"atoms": 32, "thickness_A": 16.3, "surface_cell": {"a": 3.51, "b": 12.2, "gamma": 90.0}}}, "values": {"surface_energy_J_per_m2": 0.2, "cleavage_energy_meV_per_A2": 25.4, "work_function_eV": 5.22, "tensile_surface_stress_averaged_over_directions_N_per_m": 0.1, "outer_atoms_move_out_from_slab_middle_A": {"Se": 0.01}}, "ground_state": {"method": "r²SCAN+rVV10", "program": "dft", "energy_above_hull_meV_per_atom": 0, "magnetic_order": "none"}, "notes_on_the_results": {"notes": ["The remaining notes are on the crystal's structure and ground state.", "The ground state's bands, in r²SCAN+rVV10, touch or overlap only slightly, and that functional can close a real gap."]}, "run_times": {"this_property": ["The learned potential PET-OMat, first guess at the structure, which DFT may not use (16 atoms): 13 s on 4 vCPUs (AMD EPYC).", "The learned potential PET-OMat, screening and relaxations of candidate slabs, 3 runs (at most 112 atoms): from 49 s (1 face) to 4.3 min (14 faces) on 16 vCPUs (AMD EPYC), summing to 6.2 min.", "r²SCAN+rVV10 relaxation in a fixed cell, 3 runs (32 atoms, cell with vacuum): from 35 s (33 k-points, 4 steps) to 58 s (44 k-points, 7 steps) on 16 vCPUs (AMD EPYC), summing to 2.4 min.", "r²SCAN+rVV10 single point, 6 runs: from 30 s (16 atoms, 672 k-points) to 53 s (32 atoms, 96 k-points, cell with vacuum) on 16 vCPUs (AMD EPYC), summing to 4.0 min.", "Together these used 3.4 vCPU-hours.", "These runs were for 3 cuts of its faces together."]}}